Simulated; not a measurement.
{"fragment": "MoOCl4", "formula": "MoOCl4", "covered_by": "CH3*, 8 in the cell, or 7.1 a nm²", "face": "Mo(110)", "about": "Part of a network of reactions for the thermal atomic layer deposition of Mo on itself. The slab was cut from the crystal at rev-vdW-DF2's lattice (a = 3.149 Å), and is 6.7 Å thick, with its lowest 50% of atoms held. In rev-vdW-DF2's tests of this slab with Cl, CO and an adatom, a finer k-mesh than the energies' moved an energy of adsorption by up to 0.03 eV (1.5%), a wider cell (where the site was the same) by 0.02 eV (0.8%), and more held layers by 0.02 eV (0.9%), where the percentages are of those energies' mean size. ", "method": "Plane-wave PAW DFT in our DFT code. rev-vdW-DF2 made the structures and vibrations, from starts that learned potentials proposed, and r²SCAN+rVV10, optB88-vdW and RPBE are single points on those structures. optB88-vdW is close kin to rev-vdW-DF2, so their agreement shows little. RPBE has no dispersion, so it binds large fragments too weakly, to the slab and to each other. A star marks what is adsorbed. Energies are electronic, with no zero-point energy unless they say so. PET-MAD ran with D3 dispersion. The slab is Mo64, with its lowest 32 atoms held, in a cell of 1.12 nm² by 27.5 Å, with a dipole correction. Its k-mesh is 2×2 shifted for structures and 3×3 for energies, which are extrapolated from a Gaussian smearing of 0.2 eV. Each energy had a search for lower electronic states. rev-vdW-DF2's also tested for a magnet, and the other methods have spin only where it found one. In a bond or a structure the slab's atoms are marked (s) and the layer's (l), and z is from the slab's highest atom under the layer alone. Atoms count as bonded within 1.22 times the sum of their covalent radii plus 0.1 Å, and hollows of different stacking aren't told apart. Wavenumbers are with the slab held still, so by the reduced mass the stretch of a bond to one of its atoms is too low, by up to about half where that atom is much the lighter. The layer is held still too, so the stretch of a heavy atom's bond to one of its light atoms can be several times too low. The layer's copies are spectators, and whatever the equation names is added to them. Every structure has that same count, which stay whole on the slab but are arranged anew, and its energy is taken against the layer alone, as its own search arranged it, which needn't be the lowest way. What is added can squeeze the spectators into the rest of a small cell, which can cost more than on a wide face at this coverage. Only a metal atom that is added, bare or in a complex, may bond to spectators, and not if one of its ligands is their like. Any other bond to one counts as another species, and so as another step. Whether such a layer would form, or last at a process's temperature, isn't tested here.", "the_layer_alone_in_rev-vdW-DF2": {"copies_by_their_bonds": {"C to 2 Mo; H to 1 Mo": 3, "C to 3 Mo": 3, "C to 2 Mo": 2}}, "known_errors": ["Against 9 binding energies of H, O and small molecules on Ru, Rh and Ir, derived from measurements, the mean absolute error was 0.33 eV (29% of the mean size) in rev-vdW-DF2, 0.49 (43%) in r²SCAN+rVV10, 0.33 (29%) in optB88-vdW and 0.29 (25%) in RPBE. In rev-vdW-DF2, all of them were too strong. RPBE's error is mostly that of NH₃ and two alkanes, which it binds too weakly or not at all. In rev-vdW-DF2, 7 differences between them of over 0.2 eV (0.61 on average) were 25% off, and 100% had the right sign. So rev-vdW-DF2 missed our pass mark (0.2 eV and 25%, with differences under 50% off and 85% right in sign). Trends between faces are barely tested. No measured case had a halogen, a precursor or a large ligand, or was on Mo or a compound.", "In all 26 whole reactions that were checked against tabulated enthalpies (of metal halides, carbonyls and RuO₄), all four methods put the way from the gaseous precursor to the film too far uphill, by a mean 1.6 to 1.9 eV a molecule (47% to 57% of the mean size). Their spread doesn't show this error, and how it's shared among the steps is unknown.", "That check is of clean faces. Among spectators only two values were checked, water's binding among O on Ru and CO's barrier to burning among O on Rh (with 0.44 of a layer, against the measured 0.5), and the mean absolute error was 0.18 eV (20% of the mean size) in rev-vdW-DF2, 0.33 (37%) in r²SCAN+rVV10, 0.18 (21%) in optB88-vdW and 0.27 (30%) in RPBE. These are too few for a pass.", "A lower arrangement may exist. A fragment that is no step's reactant has seldom had such a start.", "Of 161 random states and tops on covered faces, a search twice as long from another seed found one lower by over 0.1 eV for 29 (18%), by 1.12 eV at most, and only a higher one for 25. It found one for 1 of the 2 that had none.", "In 14 random cases with no spin in the narrower cells, VASP's r²SCAN+rVV10 gave the saddles' heights over their two ends within 0.008 eV of this program's on average (1.0% of their mean size), and 0.04 eV at worst."], "search": "The learned potential PET-MAD relaxed 56 starts, and then 48 changes to the lowest. The starts brought the free molecule down onto the layer or into a hole in it, or took its poses from the clean face, so a lower form may lie behind a barrier. One more had DFT's state on the clean face, held while the spectators settled. Some were set aside, as it broke up (1 start); a spectator rose out of contact with the slab (1 start). Another learned potential relaxed the lowest again. DFT relaxed 7 of the proposed structures.", "reaction": "MoOCl4(g) → MoOCl4*", "its_energy_eV": {"covered": {"rev-vdW-DF2": -3.04, "r²SCAN+rVV10": -3.66, "optB88-vdW": -2.98, "RPBE": 0.04, "range": "3.70 eV, 152% of their mean size (0.68 eV without RPBE)", "signs": "differ, but only by RPBE's"}, "clean": {"rev-vdW-DF2": -6.07, "r²SCAN+rVV10": -6.79, "optB88-vdW": -5.98, "RPBE": -3.88}}, "rise_from_the_clean_face_eV": {"rev-vdW-DF2": 3.03, "r²SCAN+rVV10": 3.13, "optB88-vdW": 3.01, "RPBE": 3.92, "range": "0.91 eV, 28% of their mean size (0.12 eV without RPBE)", "signs": "agree"}, "in_rev-vdW-DF2": {"bonded": "Mo to 3 Mo; Cl to 2 Mo; Cl to 1 Mo; O to 3 Mo", "bonded_on_the_clean_face": "Mo to 4 Mo; Cl to 3 Mo (×2); Cl to 2 Mo; O to 3 Mo", "bonds_to_the_slab_Å": {"Mo1–Mo(s)": [2.57, 2.68, 3.35], "Cl2–Mo(s)": [2.56, 2.67], "Cl3–Mo(s)": [2.62], "O6–Mo(s)": [2.03, 2.06, 2.15]}, "own_bonds_Å": {"Mo1–Cl2": 2.49, "Mo1–Cl3": 2.39, "Mo1–Cl4": 2.34, "Mo1–Cl5": 2.38, "Mo1–O6": 2.17}, "bader_charge_e": -2.01, "bader_charges_e": {"Mo1": 1.28, "Cl2": -0.56, "Cl3": -0.53, "Cl4": -0.54, "Cl5": -0.54, "O6": -1.11}, "work_function_eV": {"the_layer_alone": 3.7, "with_it": 5.02}, "wavenumbers_cm-1": "69 79 102 117 132 146 155 166 172 186 210 272 310 319 331 379 471 524", "to_the_nearest_spectators_Å": ["O6–H(l) 2.15", "Cl3–H(l) 2.29", "Cl5–H(l) 2.47"], "structure_Å": "Mo1 0.00 0.00 2.15; Cl2 0.42 -2.46 2.09; Cl3 -0.28 2.35 2.47; Cl4 1.84 0.11 3.59; Cl5 -1.59 -0.55 3.83; O6 -1.83 0.49 1.08; Mo(s) -2.23 -1.11 -0.10; Mo(s) -0.31 1.53 -0.03; Mo(s) 0.50 -1.14 -0.10; Mo(s) 1.40 -3.73 -0.05; Mo(s) -3.12 1.58 -0.10; H(l) -3.13 1.80 2.18; H(l) -1.39 4.28 1.93; H(l) -2.70 -1.78 2.00"}, "doubts": ["Some of these results are doubtful; see the notes after them."], "notes_on_the_results": {"doubts": ["In rev-vdW-DF2 2 of 4 starts of MoOCl4* on the clean face didn't stay as they were. The lowest of those became MoOCl2* + 2 Cl*, 1.17 eV below the given state, which may be short-lived.", "On PET-MAD 63 of 64 starts of MoOCl4* on the clean face broke up, so it may split as it lands. Its state is only the lowest that stayed whole."]}, "run_times": ["a search for a fragment's layers with the learned potential PET-MAD (128 atoms): 2,259 s on 16 vCPUs (AMD EPYC).", "anneals by molecular dynamics, and relaxations with a learned potential, and not DFT (96 atoms): 105 s on one shared H100.", "relaxations with a learned potential, and not DFT, 2 runs (96 to 102 atoms): 1 to 3 s each on one shared H100.", "rev-vdW-DF2 relaxation of a slab in our DFT code, 12 runs (96 to 102 atoms): 73 to 879 s each on 16 vCPUs (AMD EPYC, Intel Xeon).", "rev-vdW-DF2 single point on a slab in our DFT code, with a search for lower electronic states, 4 runs (96 to 102 atoms): 129 to 374 s each on 16 vCPUs (AMD EPYC, Intel Xeon).", "a search for a fragment's poses with the learned potential PET-MAD (70 atoms): 375 s on 16 vCPUs (AMD EPYC).", "a search for a fragment's poses among spectators with the learned potential PET-MAD (102 atoms): 872 s on 16 vCPUs (AMD EPYC).", "a search for spectators' places around a held fragment with the learned potential PET-MAD (102 atoms): 185 s on 16 vCPUs (AMD EPYC).", "r²SCAN+rVV10 single point on a slab in our DFT code, with a search for lower electronic states, 2 runs (96 to 102 atoms): 360 to 362 s each on 16 vCPUs (AMD EPYC, Intel Xeon).", "optB88-vdW single point on a slab in our DFT code, with a search for lower electronic states, 2 runs (96 to 102 atoms): 65 to 80 s each on 16 vCPUs (AMD EPYC).", "RPBE single point on a slab in our DFT code, with a search for lower electronic states, 2 runs (96 to 102 atoms): 78 to 137 s each on 16 vCPUs (AMD EPYC, Intel Xeon).", "rev-vdW-DF2 force constants of an adsorbate by finite differences in our DFT code (102 atoms): 835 s on 16 vCPUs (AMD EPYC).", "rev-vdW-DF2 relaxation with a molecule's height held in our DFT code, with the learned potential PET-MAD choosing the steps, 2 runs (102 atoms): 353 to 927 s each on 16 vCPUs (Intel Xeon).", "rev-vdW-DF2 single point on a slab in our DFT code, with a search for lower electronic states (102 atoms): 1,274 s on 32 vCPUs (AMD EPYC).", "r²SCAN+rVV10 single point on a slab in our DFT code, with a search for lower electronic states (102 atoms): 450 s on 32 vCPUs (AMD EPYC).", "optB88-vdW single point on a slab in our DFT code, with a search for lower electronic states (102 atoms): 280 s on 32 vCPUs (AMD EPYC).", "RPBE single point on a slab in our DFT code, with a search for lower electronic states (102 atoms): 553 s on 32 vCPUs (AMD EPYC)."]}